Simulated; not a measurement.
{"formula": "Li2La2Ge3", "space_group": "Cmcm", "property": "Bader charges", "method": {"name": "r²SCAN, with Bader's analysis of the density", "program": "our DFT code", "known_error": "In our tests on over 100 crystals, our DFT code's and VASP's mean charges of an element differed by 0.01 e in the median, and by about 0.3 e at most, in perchlorates, where our DFT code's match a calculation with all the electrons."}, "notes": ["Sites are numbered by element in the order of the structure's list, and are given only where an element's atoms differ by 0.05 e or more.", "A Bader charge is not an oxidation state: in a salt it's usually smaller, and in an alloy it also counts how the atoms share the space.", "Our own script averages the atoms' charges, and gives any maximum of the density on a bond between two like atoms of a non-metal or metalloid to those atoms.", "Electrons between the atoms, as in an electride, count as an atom's unless the density has a maximum there."], "values": {"mean_charges_e": {"Li": 0.84, "La": 1.41, "Ge": -1.5}, "charges_of_unlike_sites_e": {"La1": 1.37, "La2": 1.44, "Ge1": -2.26, "Ge2": -1.12}, "mean_basin_volumes_Å3": {"Li": 3.6, "La": 24.3, "Ge": 32.2}}, "structure": {"cell": {"a": 4.548, "b": 19.033, "c": 7.036}, "sites": [["Li", "8f", 0, 0.1896, 0.0616], ["La", "4c", 0, 0.3399, 0.25], ["La", "4c", 0, 0.5523, 0.25], ["Ge", "4c", 0, 0.72, 0.25], ["Ge", "8f", 0, 0.0604, 0.5709]], "relaxed_in": "r²SCAN", "starting_structure": "a measured one from the Crystallography Open Database"}, "ground_state": {"method": "r²SCAN", "program": "our DFT code", "energy_above_hull_meV_per_atom": 0, "magnetic_order": "none"}, "run_times": {"this_property": ["Our DFT code, r²SCAN single point with Bader charges (14 atoms, 360 k-points): 18 s on 16 vCPUs (AMD EPYC)."]}}